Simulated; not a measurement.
{"formula": "Y2BiO2", "space_group": "I4/mmm", "property": "optical response and colour of a metal", "method": {"name": "r²SCAN", "program": "dft", "known_error": "In our tests on 21 metals, its reflectance near 633 nm missed the measured one by 4 percentage points in the median, but by 19 to 28 in copper, TiN and AuAl₂, and in an earlier test by 38 in VN."}, "notes": ["The spectrum is that of independent particles, without local fields or spin–orbit coupling. The free electrons' damping isn't calculated, but taken as 0.1 eV. The transitions between bands are smeared by 0.1 eV, and their lifetimes, which would smooth peaks and dips, are left out.", "The lowest plasmon is taken as the first energy at which ε₁ rises through zero with an ε₂ under 2, or under 5 if that zero is sharp. The strongest peak of energy loss can lie far higher."], "values": {"unscreened_plasma_energy_of_free_electrons_eV": 4.81, "least_unscreened_plasma_energy_over_polarisations_eV": 0.27, "polarisation_of_plasmon_and_onset": "across c", "lowest_plasmon_eV": 2.31, "interband_onset_eV": null, "width_of_clear_window_above_plasmon_eV": 0.4, "reflectance_percent": {"450 nm": 16, "550 nm": 40, "633 nm": 65, "650 nm": 66}, "permittivity_at_633_nm": {"ε1": 0.38, "ε2": 0.43}, "dip_in_reflectance": {"wavelength_nm": 510, "reflectance_percent": 9}, "interband_ε2": {"0.5 eV": 8.2, "0.75 eV": 1.8, "1 eV": 0.7, "1.25 eV": 0.32, "1.5 eV": 0.17, "2 eV": 0.12, "3 eV": 1.5, "5 eV": 8.3}, "colour_CIELAB": {"L*": 69, "a*": 28, "b*": 38, "C*": 47}, "sunlight_absorbed_by_an_opaque_piece_percent": 46, "daylight_through_a_10_nm_film_percent": 84, "width_of_hyperbolic_range_eV": 1.96, "absorption_of_a_small_sphere_in_water_um2_per_um3": {"400 to 700 nm": 27, "700 to 1350 nm": 2.9}, "mean_interband_ε2_from_800_to_2500_nm": 1.4}, "structure": {"cell": {"a": 3.869, "c": 13.49}, "sites": [["Y", "4e", 0, 0, 0.3314], ["Bi", "2a", 0, 0, 0], ["O", "4d", 0, 0.5, 0.25]], "relaxed_in": "r²SCAN", "starting_structure": "a calculated one from the Materials Project"}, "ground_state": {"method": "r²SCAN", "program": "dft", "energy_above_hull_meV_per_atom": 0, "magnetic_order": "none"}, "notes_on_the_results": {"notes": ["A reflectance is a flat surface's at normal incidence, and the colour is that of its mirror reflection in daylight. They and ε are means over polarisations. The film is free-standing, and the sunlight is AM1.5G. The sphere is far smaller than the wavelength, and a value for a range is a mean over photon energy. The dip is the lowest clear local minimum from 390 to 750 nm, and its place is only rough.", "The crystal is so anisotropic that the film is calculated from the whole tensor of ε, and not from its mean. The film's value is the daylight that passes through flat grains which are much wider than the wavelength, averaged over all their orientations, for unpolarised light that falls face on. A single crystal 10 nm thick would pass 74 to 94%, depending on its orientation. A film whose grains are far smaller than its thickness would pass 83%, by Bruggeman's effective medium. We haven't tested either model of the grains against a measured film, and grains of a size between them can give a value outside both.", "The free electrons' plasma energy is 4.81 eV (5.9 across c and 0.3 along c). The plasmon is given for light polarised across c, where the crystal conducts best. With the transitions between bands, the lowest plasmon lies at 2.31 eV, where that polarisation's ε₁ rises through zero and ε₂, with the free electrons' part, is 0.39. By axis, the lowest plasmons are: 2.31 eV across c and 7.75 eV along c.", "Up to 8 eV, the mean ε₂ of the transitions between bands has a local peak of 12 at 4.6 eV. For light polarised across c, the ε₂ of the transitions between bands is already over 1 at 0.3 eV, the lowest energy that is looked at, so no onset is given. But it falls under 1 higher up. Counting only energies below 5 eV, it stays there longest from 1.02 eV, and that stretch ends at 2.71 eV. It stays under 1 from the plasmon up to 2.71 eV, which is a clear window of 0.40 eV.", "At 633 nm, by axis, ε is −3.4 + 0.61i across c and 7.9 + 0.08i along c. Depending on the polarisation, it reflects 86% across c and 22% along c, a contrast of 64 points.", "Between 0.5 and 5 eV, a small sphere of it in water absorbs with its most prominent peak at 1.95 eV, where its cross-section for each volume is 222 μm² per μm³ and ε is −3.5 + 0.62i for the polarisation that absorbs most. The sphere's plasmon needs ε₁ near −3.5 and a small ε₂.", "From 0.3 eV, the lowest energy that is looked at, to 2.26 eV the crystal is hyperbolic: ε₁ is negative for one polarisation and positive for another, and in both larger in size than ε₂. The loss matters least at 1.45 eV, where ε is −12 + 1.4i across c and 7.3 + 0.01i along c. Its upper end is set by the negative ε₁, where ε is −0.33 + 0.41i across c."]}, "run_times": {"this_property": ["r²SCAN single point with independent-particle optics (5 atoms, 576 k-points, 40 empty bands): 4.6 min on 4 vCPUs (AMD EPYC)."]}}